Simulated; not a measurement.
{"formula": "C7H7NO6Sr", "space_group": "P-1", "property": "point defect", "of": {"defect": "Cl on O's site", "site": ["O", "2i", 0.3518, 0.8509, 0.4703]}, "method": {"name": "DD-RSH-CAM supercell at one k-point, with the atoms held where r²SCAN+rVV10 left them after a search in PBEsol, and corrected for its size", "program": "VASP 6.6.1, with our DFT code for the band gap and the permittivities, and pydefect 0.10.1 for the correction", "known_error": "Seventeen donors' levels were 0.19 eV from measured ones on average, but the six deeper than 0.1 eV were 0.4 off and the worst 1.7."}, "notes": ["Only the nearest neighbours are listed, so longer bonds may be left out.", "In our tests on nine oxides of Zn, Cd or main-group metals, DD-RSH-CAM's gap was always wider than the measured one, by 0.7 eV on average. So this gap may be too wide, and levels may lie nearer one edge or both than is given.", "The remaining notes are on the crystal's structure and ground state.", "The gap in r²SCAN+rVV10 is typically 20 to 30% too narrow, by our tests."], "caution": "Some of these results are doubtful; see the notes after them.", "structure": {"cell": {"a": 7.656, "b": 7.966, "c": 8.036, "alpha": 88.43, "beta": 71.37, "gamma": 72.68}, "sites": [["Sr", "2i", 0.1929, 0.151, 0.369], ["C", "2i", 0.1304, 0.872, 0.1738], ["C", "2i", 0.1762, 0.6948, 0.0844], ["C", "2i", 0.1825, 0.6757, 0.9114], ["C", "2i", 0.2108, 0.4854, 0.6554], ["C", "2i", 0.211, 0.5436, 0.1752], ["C", "2i", 0.2239, 0.5077, 0.8353], ["C", "2i", 0.2608, 0.3639, 0.9358], ["O", "2i", 0.0275, 0.9023, 0.3335], ["O", "2i", 0.1325, 0.6229, 0.5915], ["O", "2i", 0.201, 0.9846, 0.0864], ["O", "2i", 0.2743, 0.3331, 0.5788], ["O", "2i", 0.3518, 0.8509, 0.4703], ["O", "2i", 0.4445, 0.9351, 0.7574], ["N", "2i", 0.2533, 0.3809, 0.1033], ["H", "2i", 0.1478, 0.7902, 0.8385], ["H", "2i", 0.2021, 0.5553, 0.3124], ["H", "2i", 0.2924, 0.2313, 0.8803], ["H", "2i", 0.2794, 0.7664, 0.5071], ["H", "2i", 0.3558, 0.9411, 0.8785], ["H", "2i", 0.3782, 0.9192, 0.6766], ["H", "2i", 0.4899, 0.7836, 0.4284]], "relaxed_in": "r²SCAN+rVV10", "starting_structure": "a measured one from the Crystallography Open Database"}, "values": {"host_band_gap_eV": 6.73, "stable_charges": null, "transition_levels": [{"charges": "+1/-1", "above_valence_band_eV": null, "below_conduction_band_eV": null}]}, "ground_state": {"method": "r²SCAN+rVV10", "program": "our DFT code", "energy_above_hull_meV_per_atom": 145, "magnetic_order": "none"}, "notes_on_the_results": {"notes": ["Charges from +1 to −1 were calculated, in a supercell of 88 atoms whose images lie 9.2 Å apart. There, at one mean-value k-point, away from Γ, VASP relaxed 13 defect structures with PBEsol, and then, with r²SCAN+rVV10, the best at each charge that the defect held. A relaxation stops, often at its first step in the second functional, once it is predicted to gain under 4 meV more in the first or 8 meV in the second, and that gain is counted. One that runs out of steps may have up to 50 meV left. The size correction (after Kumagai and Oba) uses a static permittivity of 3.7 to 5.4 by axis. Of three sites it is on the one that is lowest at a charge of +1, by 0.90 and 0.97 eV in PBEsol. Its other charges were started only there, and on another site its levels may differ. Of the six sites that O has, only three were calculated.", "VASP then ran DD-RSH-CAM on two of the defect's structures and on the perfect cell, with the atoms held. Those are the states that were stable in r²SCAN or might become so, and the hybrid hasn't tested any other charge. The valence-band top is the perfect cell's highest level, moved by r²SCAN's step from its k-point to the true top, and the gap of 6.7 eV is DD-RSH-CAM's by our DFT code. DD-RSH-CAM's share of exact exchange falls from 100% at short range to 37% at long range, which is the inverse of the crystal's electronic permittivity, and is half way between at 0.4 Å.", "As the Fermi level rises through the gap, the defect's charge seems to go from +1 to −1. (+1/−1) isn't settled: at a charge of 0, the search for a trapped electron found only one that has at most a quarter of its orbital on any one atom, and whose depth this method can't give. Such a carrier can still be a small polaron that one atom shares with its neighbours. By r²SCAN or r²SCAN+rVV10, with the self-interaction taken out, most that we examined had over two thirds of their orbital on seven atoms. Whatever that state's energy, the charges +1 and −1 cross 4.44 eV above the valence-band top and 2.28 eV below the conduction-band bottom, so the donor level is at least that deep. The charge of −1 may not be stable at all, since the state at a charge of 0 may lie lower.", "Counting from the valence-band top, the study from r²SCAN+rVV10's energies, in HSE06's gap of 4.8 eV, has (+1/−1) unsettled at 3.28 eV. Not all of that study's levels are settled.", "At a charge of +1, it has 2 H at 1.74 to 1.90 Å, where O had 2 H at 0.98 Å, and lies 0.4 Å off the site, and 2 H atoms have moved 1.0 Å away from the defect's site. At a charge of −1, it has 3 H at 1.87 to 2.13 Å, where O had 3 H at 0.98 to 1.85 Å, and lies 0.4 Å off the site, and 2 H atoms have moved 1.0 to 1.2 Å away from the defect's site.", "At a charge of −1, DD-RSH-CAM leaves a force of 1.9 eV/Å, net of any in the perfect cell, on an atom, so that state might gain up to some tenths of an eV by relaxing."]}, "run_times": {"this_property": ["Our DFT code, r²SCAN DFPT permittivity and Born charges with their ground state (44 atoms, 3×3×3 k-mesh, further k-points of its own for the field's response): 23 s on 16 vCPUs (Intel Xeon).", "Our DFT code, RPA@r²SCAN dielectric matrix at one q-point with its ground state (44 atoms, 1 k-point, 1,844 empty bands, 150 eV screening cutoff): 37 s on 16 vCPUs (Intel Xeon).", "Our DFT code, DD-RSH-CAM single point (44 atoms, 12 k-points): 1.7 min on 16 vCPUs (Intel Xeon).", "Our DFT code, DD-RSH-CAM's screened stand-in single point with band energies (44 atoms, 12 k-points, bands at 5 k-points): 7.4 min on 16 vCPUs (Intel Xeon).", "Our DFT code, r²SCAN single point, 2 runs (44 atoms): 8 s (3×3×3 k-mesh) and 19 s (96 k-points) on 16 vCPUs (AMD EPYC).", "Our DFT code, r²SCAN single point with band energies, 3 runs (44 atoms, 3×3×3 k-mesh): from 11 s (bands at 15 k-points) to 22 s (bands at 124 k-points) on 16 vCPUs (AMD EPYC), summing to 50 s.", "Our DFT code, HSE06 single point with band energies (44 atoms, 12 k-points, bands at 5 k-points): 4.3 min on 16 vCPUs (Intel Xeon).", "Our DFT code, r²SCAN single point with band energies (44 atoms, 48 k-points, bands at 4 k-points): 18 s on 16 vCPUs (Intel Xeon).", "Our DFT code, r²SCAN DFPT Γ-point phonons, permittivity and Born charges with their ground state (44 atoms, 3×3×3 k-mesh, further k-points of its own for the field's response): 2.6 min on 16 vCPUs (Intel Xeon).", "pydefect, finite-size charge corrections, 29 runs: 2 to 7 s each on 4 vCPUs (AMD EPYC), summing to 87 s.", "Its runs, timed or not, include those on the perfect crystal, and the semilocal search for the defect's structures."]}}